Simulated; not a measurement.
{"material": "amorphous SiO₂/largely crystalline HfO₂ with an oxide layer of 75% Sr and 25% Mo", "family": "dipole layers between amorphous silica and largely crystalline hafnia", "design": {"dopant": "Sr", "codopant": "Mo", "share": 25}, "added_cations_1e14_per_cm2": {"Mo": 1.81, "Sr": 5.44}, "method": "Learned potentials made this structure. NEP89 quenched the two films, and PET-MAD relaxed them, and then, with every mass set to 25 u, melted the middle of the stack at 5000 K, held it at 3200 K for 4.5 ps, cooled it to 1400 K in 9 ps and then to 100 K, and relaxed it. r²SCAN at 500 eV (PAW, Γ point, dipole correction) then relaxed it for up to 12 steps, towards 0.12 eV/Å. Atoms tagged 0 stayed where the potentials put them, and those tagged 2 moved as one body. The undoped stacks' and crystalline oxides' values were calculated beforehand in the DFT code, with the same PAW files. A threshold shift is the vacuum step of a blank, which is the same stack with a layer of HfO₂, less this stack's.", "check_against_measurements": "This method missed its check: for six elements, differences between mean shifts were 0.32 V off, where 0.25 was allowed and predicting no change gives 0.44. That supports a large change's direction, and not its size. The other quantities are unchecked. No measured shift was compared for Mo. Measured with Sr alone, in other stacks: the most negative of five caps of unknown dose (Kirsch et al., Applied Physics Letters, 2008), whose shifts were 0.25 to 0.6 V in size (Sivasubramani et al., VLSI Symposium 2007).", "limits": "There is no silicon channel, gate metal or fixed charge, and the layer was put at the interface by hand. The potentials have no explicit long-range electrostatics. PET-MAD's energies favour large dipoles more than r²SCAN's do, so it probably exaggerates differences between layers. The slab's free faces can set its gap. The melt's height is fixed by an assumed volume for each oxide, which the added thickness mostly repeats.", "note": "This is one small glass. Its step scatters from glass to glass by 0.6 to 1.2 V, depending on the layer, so only the mean of many is a prediction. A state's shares are as the DFT code divides it among the atoms, and another division would give other shares.", "zero_of_the_shifts": "The blank only adds HfO₂ to HfO₂, which should shift nothing, yet its vacuum step lies 0.26 ± 0.05 V from that of the stack with no layer, for an unknown cause. So the zero of these shifts is unsure by about that much, and those from the blank were mostly more negative than the measured ones.", "threshold_shift_of_all_cells_V": {"mean": -0.851, "standard_error": 0.081, "cells": 127, "mean_from_the_stack_with_no_layer": -0.588}, "r2SCAN": {"vacuum_step_hafnia_less_silica_eV": -0.87, "slab_gap_eV": 2.693, "highest_filled_state_shares": {"Si": 0.01, "O": 0.96, "Hf": 0.01, "Sr": 0.02, "Mo": 0.0}, "lowest_empty_state_shares": {"Si": 0.0, "O": 0.39, "Hf": 0.05, "Sr": 0.0, "Mo": 0.55}, "threshold_shift_V": -0.534, "largest_force_left_eV_per_angstrom": 0.593, "dopants": {"Mo": {"effective_coordination_number": 4.18, "oxygen_bond_angstrom": 1.792, "share_of_its_oxygens_on_Si": 0.0, "share_of_its_oxygens_on_Hf": 0.56}, "Sr": {"effective_coordination_number": 4.94, "oxygen_bond_angstrom": 2.516, "share_of_its_oxygens_on_Si": 0.64, "share_of_its_oxygens_on_Hf": 0.32}}, "Si_O_Si_bridges": 41, "oxygens_on_one_Si": 13, "O_O_bonds": 0}, "structure_from_the_learned_potentials": {"cell_angstrom": [10.5, 10.5, 29.0], "elements": "Si O Si O O Si Si O Si O O O O Si O Si O O O O Si O Si O O Si Si Si O O O O Si O O Si O O O Si O O O Si O Si O O O O O O O Si Si O O O O O O O Si Si Si O Si O O Si O O O Hf O O O Hf Hf O Hf O O O O O O O O O O Hf O O O Hf O O O Hf O O O O O Hf O O O Hf O Hf O Hf Hf O Hf O O O O O Hf Hf O Hf Hf O O O Hf O Hf Hf O O Hf O O O Hf O Hf Hf O Sr O Mo O O Sr O Mo O O O O Sr O O O Sr Sr Sr", "tags": "00001100011011111111101000011110101011010100110101001100111000000000110012211121221212212221111111212211222122122122121112221111221221122122211111111111111111111111", "positions_angstrom": [[4.75, 7.036, 8.434], [2.42, 5.132, 5.688], [0.911, 1.338, 5.953], [9.968, 1.146, 5.184], [8.478, 0.576, 11.743], [7.021, 5.405, 8.987], [4.015, 5.354, 6.066], [6.361, 6.863, 8.644], [9.177, 10.267, 5.617], [9.947, 7.371, 9.176], [5.897, 0.602, 11.695], [8.077, 5.046, 7.787], [5.479, 3.486, 15.993], [4.365, 0.717, 11.014], [5.947, 4.442, 9.547], [0.503, 7.817, 12.022], [2.322, 4.33, 10.453], [10.4, 6.412, 11.463], [4.604, 1.002, 9.404], [1.879, 8.89, 9.389], [1.576, 4.785, 9.138], [4.184, 5.686, 7.675], [2.988, 8.443, 10.517], [8.884, 2.545, 7.899], [4.571, 6.675, 5.278], [6.017, 2.934, 6.041], [1.333, 4.062, 6.282], [7.234, 1.307, 11.043], [2.107, 7.764, 11.702], [0.229, 7.639, 13.574], [3.702, 9.738, 11.133], [9.097, 10.41, 7.257], [9.71, 6.031, 10.069], [2.568, 8.235, 5.297], [6.449, 5.051, 12.629], [8.727, 3.839, 6.926], [10.34, 9.168, 11.419], [7.156, 1.091, 9.438], [7.56, 3.459, 5.836], [9.623, 8.376, 14.557], [10.188, 4.301, 6.288], [7.186, 2.9, 11.352], [1.618, 2.688, 5.447], [0.97, 7.788, 8.65], [1.773, 6.375, 8.778], [10.034, 0.281, 11.27], [4.386, 8.223, 7.374], [0.556, 1.117, 12.159], [6.209, 0.022, 7.293], [9.96, 0.726, 9.684], [0.701, 8.116, 7.115], [10.209, 9.089, 5.097], [10.442, 4.697, 9.507], [5.283, 1.889, 16.245], [6.171, 10.5, 5.663], [0.667, 1.459, 7.553], [8.121, 5.554, 10.351], [9.073, 4.265, 12.591], [4.085, 7.416, 9.88], [5.818, 1.536, 5.202], [7.659, 10.104, 5.087], [1.819, 3.884, 7.803], [4.148, 8.184, 5.751], [5.887, 1.155, 8.403], [1.2, 8.951, 5.811], [4.926, 4.071, 5.648], [9.696, 1.158, 8.143], [5.078, 9.391, 5.162], [0.203, 9.457, 15.233], [7.684, 4.373, 11.9], [1.77, 10.483, 5.823], [5.759, 2.565, 7.612], [5.576, 7.89, 15.695], [4.418, 2.526, 23.489], [0.418, 9.53, 21.9], [4.444, 1.889, 17.732], [4.348, 7.752, 20.139], [5.46, 9.523, 19.79], [7.084, 7.776, 22.386], [4.028, 9.517, 18.275], [4.421, 6.025, 23.488], [3.275, 0.777, 23.91], [1.548, 0.81, 20.218], [5.717, 7.775, 23.858], [6.833, 7.736, 20.251], [0.42, 6.028, 21.9], [5.668, 9.529, 21.902], [9.29, 6.03, 18.353], [0.465, 4.276, 23.855], [8.194, 2.526, 22.097], [8.196, 6.027, 22.095], [8.176, 4.338, 18.745], [9.571, 0.906, 19.434], [6.871, 9.361, 18.26], [4.425, 4.117, 19.505], [5.353, 5.938, 19.697], [9.899, 3.248, 17.897], [9.537, 7.85, 20.114], [8.524, 4.277, 23.908], [0.279, 6.078, 19.791], [5.666, 2.528, 21.902], [3.276, 7.777, 23.91], [4.27, 0.84, 20.03], [1.238, 6.702, 18.029], [0.415, 2.525, 21.897], [9.67, 2.525, 23.485], [3.274, 4.277, 23.913], [1.517, 4.381, 20.197], [5.716, 4.275, 23.858], [9.673, 9.526, 23.488], [6.842, 0.666, 20.111], [9.669, 6.025, 23.485], [0.468, 0.778, 23.857], [7.9, 0.634, 18.091], [1.833, 4.277, 22.384], [2.946, 9.527, 22.098], [2.856, 0.688, 18.536], [5.669, 6.026, 21.901], [9.484, 7.343, 15.852], [9.494, 4.25, 20.211], [6.813, 4.299, 20.283], [8.527, 0.778, 23.913], [4.42, 9.527, 23.487], [7.083, 0.777, 22.387], [3.848, 5.999, 14.723], [0.06, 9.656, 19.83], [8.075, 7.667, 18.684], [9.39, 1.108, 16.558], [2.944, 2.527, 22.099], [2.947, 6.026, 22.098], [5.537, 2.475, 19.732], [5.716, 0.778, 23.859], [1.833, 0.776, 22.383], [2.937, 7.804, 18.672], [8.257, 8.844, 13.961], [8.195, 9.527, 22.104], [1.835, 7.776, 22.384], [1.465, 9.492, 18.38], [8.526, 7.774, 23.912], [0.467, 7.778, 23.856], [7.082, 4.276, 22.384], [1.681, 2.493, 18.204], [0.426, 8.318, 16.872], [0.344, 2.724, 19.791], [2.564, 8.113, 16.383], [0.71, 3.523, 12.19], [9.417, 9.185, 17.994], [0.383, 2.062, 16.661], [6.649, 0.963, 16.432], [1.623, 7.713, 20.301], [6.309, 10.082, 14.307], [4.117, 6.327, 18.05], [3.899, 7.689, 15.215], [4.432, 1.129, 15.098], [3.57, 1.805, 11.842], [3.748, 8.829, 13.894], [6.834, 5.94, 18.241], [3.321, 4.24, 17.316], [0.709, 2.974, 15.209], [7.177, 2.56, 18.418], [1.714, 0.83, 16.508], [4.523, 4.056, 11.289], [2.324, 0.454, 13.977], [6.411, 5.452, 15.05]]}, "structure_after_r2SCAN": {"cell_angstrom": [10.5, 10.5, 29.0], "elements": "Si O Si O O Si Si O Si O O O O Si O Si O O O O Si O Si O O Si Si Si O O O O Si O O Si O O O Si O O O Si O Si O O O O O O O Si Si O O O O O O O Si Si Si O Si O O Si O O O Hf O O O Hf Hf O Hf O O O O O O O O O O Hf O O O Hf O O O Hf O O O O O Hf O O O Hf O Hf O Hf Hf O Hf O O O O O Hf Hf O Hf Hf O O O Hf O Hf Hf O O Hf O O O Hf O Hf Hf O Sr O Mo O O Sr O Mo O O O O Sr O O O Sr Sr Sr", "tags": "00001100011011111111101000011110101011010100110101001100111000000000110012211121221212212221111111212211222122122122121112221111221221122122211111111111111111111111", "positions_angstrom": [[4.75, 7.036, 8.434], [2.42, 5.132, 5.688], [0.911, 1.338, 5.953], [9.968, 1.146, 5.184], [8.492, 0.622, 11.744], [7.039, 5.416, 8.993], [4.015, 5.354, 6.066], [6.361, 6.863, 8.644], [9.177, 10.267, 5.617], [9.953, 7.373, 9.173], [5.923, 0.667, 11.634], [8.077, 5.046, 7.787], [5.927, 4.052, 15.607], [4.39, 0.766, 10.965], [5.97, 4.458, 9.575], [0.539, 7.85, 12.096], [2.408, 4.373, 10.438], [10.456, 6.462, 11.471], [4.596, 0.988, 9.357], [1.864, 8.89, 9.405], [1.627, 4.799, 9.136], [4.184, 5.686, 7.675], [2.991, 8.482, 10.529], [8.884, 2.545, 7.899], [4.571, 6.675, 5.278], [6.017, 2.934, 6.041], [1.333, 4.062, 6.282], [7.27, 1.369, 11.008], [2.148, 7.833, 11.763], [0.231, 7.593, 13.648], [3.679, 9.814, 11.091], [9.097, 10.41, 7.257], [9.761, 6.051, 10.091], [2.568, 8.235, 5.297], [6.568, 5.22, 12.526], [8.727, 3.839, 6.926], [10.362, 9.194, 11.484], [7.172, 1.141, 9.414], [7.56, 3.459, 5.836], [9.938, 8.74, 14.545], [10.188, 4.301, 6.288], [7.239, 2.95, 11.369], [1.618, 2.688, 5.447], [0.97, 7.788, 8.65], [1.79, 6.386, 8.756], [10.063, 0.305, 11.272], [4.386, 8.223, 7.374], [0.609, 1.187, 12.066], [6.209, 0.022, 7.293], [9.939, 0.688, 9.671], [0.701, 8.116, 7.115], [10.209, 9.089, 5.097], [10.5, 4.715, 9.546], [5.777, 2.479, 15.954], [6.171, 10.5, 5.663], [0.667, 1.459, 7.553], [8.175, 5.549, 10.339], [9.138, 4.322, 12.576], [4.085, 7.45, 9.878], [5.818, 1.536, 5.202], [7.659, 10.104, 5.087], [1.819, 3.884, 7.803], [4.148, 8.184, 5.751], [5.887, 1.155, 8.403], [1.2, 8.951, 5.811], [4.926, 4.071, 5.648], [9.696, 1.158, 8.143], [5.078, 9.391, 5.162], [0.678, 9.832, 14.706], [7.766, 4.444, 11.844], [1.77, 10.483, 5.823], [5.759, 2.565, 7.612], [6.15, 8.39, 15.52], [5.152, 3.226, 23.146], [1.152, 10.23, 21.558], [5.07, 2.585, 17.492], [5.082, 8.42, 19.787], [6.201, 10.155, 19.453], [7.818, 8.476, 22.043], [4.72, 10.216, 17.993], [5.155, 6.725, 23.145], [4.009, 1.477, 23.568], [2.218, 1.582, 19.931], [6.451, 8.474, 23.516], [7.588, 8.416, 19.857], [1.154, 6.728, 21.558], [6.403, 10.228, 21.559], [9.98, 6.659, 18.124], [1.199, 4.976, 23.512], [8.928, 3.226, 21.754], [8.931, 6.726, 21.752], [8.877, 5.008, 18.436], [10.227, 1.77, 19.114], [7.528, 10.02, 17.875], [5.137, 4.832, 19.157], [6.087, 6.648, 19.32], [10.6, 3.968, 17.482], [10.295, 8.628, 19.667], [9.259, 4.976, 23.566], [1.0, 6.803, 19.453], [6.4, 3.227, 21.559], [4.011, 8.477, 23.567], [4.962, 1.527, 19.782], [1.818, 7.6, 17.657], [1.149, 3.225, 21.555], [10.404, 3.225, 23.142], [4.008, 4.977, 23.57], [2.248, 5.093, 19.753], [6.45, 4.975, 23.515], [10.407, 10.225, 23.146], [7.54, 1.35, 19.735], [10.403, 6.725, 23.143], [1.202, 1.477, 23.515], [8.498, 1.322, 17.743], [2.567, 4.976, 22.042], [3.68, 10.227, 21.756], [3.584, 1.367, 18.342], [6.403, 6.726, 21.558], [9.888, 8.223, 16.103], [10.198, 4.879, 19.898], [7.509, 5.004, 19.949], [9.261, 1.478, 23.57], [5.154, 10.226, 23.144], [7.817, 1.476, 22.044], [4.314, 6.494, 14.682], [0.656, 10.511, 19.552], [8.851, 8.37, 18.204], [9.823, 1.892, 16.134], [3.678, 3.227, 21.757], [3.681, 6.725, 21.756], [6.226, 3.192, 19.408], [6.45, 1.478, 23.517], [2.567, 1.476, 22.04], [3.607, 8.506, 18.358], [8.529, 9.069, 13.957], [8.929, 10.227, 21.762], [2.569, 8.476, 22.041], [2.163, 10.21, 18.263], [9.26, 8.473, 23.569], [1.201, 8.478, 23.514], [7.816, 4.976, 22.041], [2.317, 2.999, 17.735], [1.123, 9.33, 16.614], [1.058, 3.441, 19.432], [3.203, 9.005, 16.096], [0.803, 3.554, 12.181], [10.068, 10.171, 17.73], [0.903, 2.645, 16.304], [7.158, 1.596, 16.133], [2.418, 8.27, 19.995], [6.75, 10.553, 14.152], [4.741, 7.024, 17.668], [4.48, 8.202, 15.055], [4.833, 1.635, 14.95], [3.641, 1.898, 11.782], [4.409, 9.222, 13.635], [7.527, 6.603, 17.842], [3.907, 4.898, 17.017], [1.371, 3.375, 14.786], [7.815, 3.276, 18.05], [1.862, 1.109, 16.211], [4.585, 4.18, 11.398], [2.718, 0.722, 13.828], [6.985, 5.979, 14.811]]}, "run_times": ["melt and quench of 2 cells with the learned potential PET-MAD, 64 runs (164 atoms): 2,013 to 4,847 s each on 4 vCPUs (AMD EPYC, Intel Xeon).", "r²SCAN relaxation, 128 runs (164 atoms): 104 to 1,006 s each on 16 vCPUs (AMD EPYC, Intel Xeon).", "HSE06 single point, 4 runs (164 atoms): 482 to 941 s each on 16 vCPUs (AMD EPYC, Intel Xeon)."]}